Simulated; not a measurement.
{"formula": "LaAl2B28", "space_group": "P1", "property": "electric field gradients and quadrupole couplings", "method": {"name": "r²SCAN", "program": "dft", "known_error": "In our tests on 74 crystals, 83 quadrupole couplings of various elements lay typically 10% from the measured ones, and within 25% four times in five, though small ones can be far off."}, "notes": ["The gradients are for atoms at rest. Vzz is the tensor's principal value of largest size. A coupling is the size of eQVzz/h, for the isotope's tabulated quadrupole moment Q (Stone, IAEA, INDC(NDS)-0833, 2021). A site's number counts its element's sites in the structure's order."], "caution": "Some of these results are doubtful; see the notes after them.", "structure": {"cell": {"a": 7.291, "b": 7.322, "c": 10.969, "alpha": 103.92, "beta": 100.26, "gamma": 111.17}, "sites": [["La", "1a", -0.0025, -0.0004, 0.0008], ["La", "1a", 0.2043, 0.4865, 0.2861], ["Al", "1a", 0.5685, 0.1927, 0.6247], ["Al", "1a", 0.5971, 0.4845, 0.8839], ["Al", "1a", 0.6184, 0.7698, 0.1554], ["Al", "1a", 0.9511, 0.463, 0.5143], ["B", "1a", 0.2031, 0.6028, 0.7785], ["B", "1a", 0.204, 0.2565, 0.4447], ["B", "1a", 0.2017, 0.0981, 0.2818], ["B", "1a", 0.2059, 0.7592, 0.9397], ["B", "1a", 0.2205, 0.1165, 0.5551], ["B", "1a", 0.2212, 0.3683, 0.8017], ["B", "1a", 0.2252, 0.6197, 0.0566], ["B", "1a", 0.2269, 0.8727, 0.3055], ["B", "1a", 0.2315, 0.3752, 0.9713], ["B", "1a", 0.2362, 0.8744, 0.4721], ["B", "1a", 0.351, 0.6105, 0.9334], ["B", "1a", 0.3566, 0.1131, 0.4313], ["B", "1a", 0.3704, 0.2845, 0.7143], ["B", "1a", 0.3772, 0.6862, 0.6901], ["B", "1a", 0.3856, 0.526, 0.5354], ["B", "1a", 0.3817, 0.0257, 0.0301], ["B", "1a", 0.3808, 0.1873, 0.1919], ["B", "1a", 0.3803, 0.799, 0.2184], ["B", "1a", 0.4017, 0.2889, 0.0564], ["B", "1a", 0.4059, 0.7898, 0.5568], ["B", "1a", 0.5214, 0.5278, 0.6842], ["B", "1a", 0.517, 0.0285, 0.1866], ["B", "1a", 0.5608, 0.1953, 0.9718], ["B", "1a", 0.5629, 0.9462, 0.725], ["B", "1a", 0.5646, 0.4494, 0.227], ["B", "1a", 0.5743, 0.7014, 0.4787], ["B", "1a", 0.5708, 0.1852, 0.814], ["B", "1a", 0.5826, 0.6985, 0.3202], ["B", "1a", 0.6108, 0.7837, 0.9632], ["B", "1a", 0.6294, 0.7778, 0.8023], ["B", "1a", 0.625, 0.286, 0.4648], ["B", "1a", 0.6292, 0.0297, 0.0546], ["B", "1a", 0.6433, 0.5326, 0.5578], ["B", "1a", 0.6305, 0.2779, 0.3068], ["B", "1a", 0.6741, 0.4461, 0.0949], ["B", "1a", 0.6865, 0.9506, 0.5956], ["B", "1a", 0.7911, 0.1854, 0.224], ["B", "1a", 0.8026, 0.6939, 0.7257], ["B", "1a", 0.821, 0.6779, 0.0676], ["B", "1a", 0.8133, 0.452, 0.2508], ["B", "1a", 0.8149, 0.2903, 0.0888], ["B", "1a", 0.8216, 0.9531, 0.7468], ["B", "1a", 0.8221, 0.1867, 0.5631], ["B", "1a", 0.8287, 0.7932, 0.5913], ["B", "1a", 0.8429, 0.3659, 0.8445], ["B", "1a", 0.8444, 0.8651, 0.3507], ["B", "1a", 0.9625, 0.1003, 0.3093], ["B", "1a", 0.9687, 0.6086, 0.8088], ["B", "1a", 0.9731, 0.106, 0.4777], ["B", "1a", 0.9757, 0.6048, 0.9753], ["B", "1a", 0.9748, 0.3633, 0.7234], ["B", "1a", 0.9765, 0.8585, 0.2279], ["B", "1a", 0.9944, 0.2211, 0.8357], ["B", "1a", 0.9948, 0.3805, 0.9985], ["B", "1a", 0.9934, 0.7207, 0.3408], ["B", "1a", 0.9985, 0.8759, 0.5016]], "relaxed_in": "r²SCAN", "starting_structure": "a guess, made by putting other elements into another crystal's structure, and relaxing or resizing it with learned potentials"}, "values": {"sites": {"La1": {"Vzz_1e21_V_per_m2": 16.8, "asymmetry": 0.26, "isotope": "139La", "quadrupole_coupling_size_MHz": 83.7, "highest_NQR_line_MHz": 17.8}, "La2": {"Vzz_1e21_V_per_m2": 17.3, "asymmetry": 0.5, "isotope": "139La", "quadrupole_coupling_size_MHz": 86.1, "highest_NQR_line_MHz": 18.0}, "Al1": {"Vzz_1e21_V_per_m2": 5.1, "asymmetry": 0.84, "Vzz_axis": "at 80° to its shortest bond (to B)", "isotope": "27Al", "quadrupole_coupling_size_MHz": 18.1, "highest_NQR_line_MHz": 4.91}, "Al2": {"Vzz_1e21_V_per_m2": 4.64, "asymmetry": 0.88, "Vzz_axis": "at 86° to its shortest bond (to B)", "isotope": "27Al", "quadrupole_coupling_size_MHz": 16.5, "highest_NQR_line_MHz": 4.44}, "Al3": {"Vzz_1e21_V_per_m2": 5.02, "asymmetry": 0.87, "Vzz_axis": "at 83° to its shortest bond (to B)", "isotope": "27Al", "quadrupole_coupling_size_MHz": 17.8, "highest_NQR_line_MHz": 4.81}, "Al4": {"Vzz_1e21_V_per_m2": -4.89, "asymmetry": 0.47, "Vzz_axis": "at 29° to its shortest bond (to B)", "isotope": "27Al", "quadrupole_coupling_size_MHz": 17.4, "highest_NQR_line_MHz": 5.0}, "B1": {"Vzz_1e21_V_per_m2": -1.25, "asymmetry": 0.1, "isotope": "11B", "quadrupole_coupling_size_MHz": 1.23, "highest_NQR_line_MHz": 0.614}, "B2": {"Vzz_1e21_V_per_m2": -0.75, "asymmetry": 0.51, "isotope": "11B", "quadrupole_coupling_size_MHz": 0.737, "highest_NQR_line_MHz": 0.384}, "B3": {"Vzz_1e21_V_per_m2": -0.58, "asymmetry": 0.5, "isotope": "11B", "quadrupole_coupling_size_MHz": 0.568, "highest_NQR_line_MHz": 0.295}, "B4": {"Vzz_1e21_V_per_m2": -0.71, "asymmetry": 0.37, "isotope": "11B", "quadrupole_coupling_size_MHz": 0.698, "highest_NQR_line_MHz": 0.357}, "B5": {"Vzz_1e21_V_per_m2": -0.82, "asymmetry": 0.52, "isotope": "11B", "quadrupole_coupling_size_MHz": 0.805, "highest_NQR_line_MHz": 0.42}, "B6": {"Vzz_1e21_V_per_m2": -0.95, "asymmetry": 0.51, "isotope": "11B", "quadrupole_coupling_size_MHz": 0.932, "highest_NQR_line_MHz": 0.485}, "B7": {"Vzz_1e21_V_per_m2": -1.11, "asymmetry": 0.36, "isotope": "11B", "quadrupole_coupling_size_MHz": 1.09, "highest_NQR_line_MHz": 0.559}, "B8": {"Vzz_1e21_V_per_m2": -1.02, "asymmetry": 0.37, "isotope": "11B", "quadrupole_coupling_size_MHz": 1.0, "highest_NQR_line_MHz": 0.514}, "B9": {"Vzz_1e21_V_per_m2": -0.84, "asymmetry": 0.19, "isotope": "11B", "quadrupole_coupling_size_MHz": 0.829, "highest_NQR_line_MHz": 0.417}, "B10": {"Vzz_1e21_V_per_m2": -1.03, "asymmetry": 0.38, "isotope": "11B", "quadrupole_coupling_size_MHz": 1.01, "highest_NQR_line_MHz": 0.519}, "B11": {"Vzz_1e21_V_per_m2": 0.46, "asymmetry": 0.98, "isotope": "11B", "quadrupole_coupling_size_MHz": 0.456, "highest_NQR_line_MHz": 0.262}, "B12": {"Vzz_1e21_V_per_m2": -0.57, "asymmetry": 0.67, "isotope": "11B", "quadrupole_coupling_size_MHz": 0.561, "highest_NQR_line_MHz": 0.301}, "B13": {"Vzz_1e21_V_per_m2": 1.03, "asymmetry": 0.93, "isotope": "11B", "quadrupole_coupling_size_MHz": 1.02, "highest_NQR_line_MHz": 0.577}, "B14": {"Vzz_1e21_V_per_m2": -1.13, "asymmetry": 0.09, "isotope": "11B", "quadrupole_coupling_size_MHz": 1.1, "highest_NQR_line_MHz": 0.553}, "B15": {"Vzz_1e21_V_per_m2": -0.57, "asymmetry": 0.87, "isotope": "11B", "quadrupole_coupling_size_MHz": 0.555, "highest_NQR_line_MHz": 0.31}, "B16": {"Vzz_1e21_V_per_m2": -0.78, "asymmetry": 0.53, "isotope": "11B", "quadrupole_coupling_size_MHz": 0.766, "highest_NQR_line_MHz": 0.4}, "B17": {"Vzz_1e21_V_per_m2": -0.63, "asymmetry": 0.36, "isotope": "11B", "quadrupole_coupling_size_MHz": 0.614, "highest_NQR_line_MHz": 0.314}, "B18": {"Vzz_1e21_V_per_m2": 0.89, "asymmetry": 0.5, "isotope": "11B", "quadrupole_coupling_size_MHz": 0.877, "highest_NQR_line_MHz": 0.456}, "B19": {"Vzz_1e21_V_per_m2": -0.89, "asymmetry": 0.14, "isotope": "11B", "quadrupole_coupling_size_MHz": 0.87, "highest_NQR_line_MHz": 0.436}, "B20": {"Vzz_1e21_V_per_m2": -1.0, "asymmetry": 0.4, "isotope": "11B", "quadrupole_coupling_size_MHz": 0.985, "highest_NQR_line_MHz": 0.506}, "B21": {"Vzz_1e21_V_per_m2": -0.53, "asymmetry": 0.89, "isotope": "11B", "quadrupole_coupling_size_MHz": 0.519, "highest_NQR_line_MHz": 0.292}, "B22": {"Vzz_1e21_V_per_m2": -0.95, "asymmetry": 0.3, "isotope": "11B", "quadrupole_coupling_size_MHz": 0.928, "highest_NQR_line_MHz": 0.471}, "B23": {"Vzz_1e21_V_per_m2": -1.15, "asymmetry": 0.45, "isotope": "11B", "quadrupole_coupling_size_MHz": 1.13, "highest_NQR_line_MHz": 0.584}, "B24": {"Vzz_1e21_V_per_m2": -0.83, "asymmetry": 0.48, "isotope": "11B", "quadrupole_coupling_size_MHz": 0.819, "highest_NQR_line_MHz": 0.425}, "B25": {"Vzz_1e21_V_per_m2": -1.02, "asymmetry": 0.42, "isotope": "11B", "quadrupole_coupling_size_MHz": 1.0, "highest_NQR_line_MHz": 0.514}, "B26": {"Vzz_1e21_V_per_m2": -0.89, "asymmetry": 0.53, "isotope": "11B", "quadrupole_coupling_size_MHz": 0.873, "highest_NQR_line_MHz": 0.456}, "B27": {"Vzz_1e21_V_per_m2": 0.93, "asymmetry": 0.99, "isotope": "11B", "quadrupole_coupling_size_MHz": 0.911, "highest_NQR_line_MHz": 0.525}, "B28": {"Vzz_1e21_V_per_m2": 1.02, "asymmetry": 0.5, "isotope": "11B", "quadrupole_coupling_size_MHz": 1.0, "highest_NQR_line_MHz": 0.522}, "B29": {"Vzz_1e21_V_per_m2": 1.24, "asymmetry": 0.11, "isotope": "11B", "quadrupole_coupling_size_MHz": 1.22, "highest_NQR_line_MHz": 0.612}, "B30": {"Vzz_1e21_V_per_m2": -0.48, "asymmetry": 0.51, "isotope": "11B", "quadrupole_coupling_size_MHz": 0.472, "highest_NQR_line_MHz": 0.246}, "B31": {"Vzz_1e21_V_per_m2": -0.81, "asymmetry": 0.98, "isotope": "11B", "quadrupole_coupling_size_MHz": 0.792, "highest_NQR_line_MHz": 0.455}, "B32": {"Vzz_1e21_V_per_m2": 0.49, "asymmetry": 0.95, "isotope": "11B", "quadrupole_coupling_size_MHz": 0.486, "highest_NQR_line_MHz": 0.277}, "B33": {"Vzz_1e21_V_per_m2": -0.98, "asymmetry": 0.42, "isotope": "11B", "quadrupole_coupling_size_MHz": 0.964, "highest_NQR_line_MHz": 0.496}, "B34": {"Vzz_1e21_V_per_m2": -1.14, "asymmetry": 0.41, "isotope": "11B", "quadrupole_coupling_size_MHz": 1.12, "highest_NQR_line_MHz": 0.574}, "B35": {"Vzz_1e21_V_per_m2": -0.5, "asymmetry": 0.69, "isotope": "11B", "quadrupole_coupling_size_MHz": 0.49, "highest_NQR_line_MHz": 0.264}, "B36": {"Vzz_1e21_V_per_m2": -0.57, "asymmetry": 0.73, "isotope": "11B", "quadrupole_coupling_size_MHz": 0.563, "highest_NQR_line_MHz": 0.306}, "B37": {"Vzz_1e21_V_per_m2": -0.94, "asymmetry": 0.3, "isotope": "11B", "quadrupole_coupling_size_MHz": 0.922, "highest_NQR_line_MHz": 0.468}, "B38": {"Vzz_1e21_V_per_m2": -1.08, "asymmetry": 0.19, "isotope": "11B", "quadrupole_coupling_size_MHz": 1.06, "highest_NQR_line_MHz": 0.533}, "B39": {"Vzz_1e21_V_per_m2": 1.2, "asymmetry": 0.16, "isotope": "11B", "quadrupole_coupling_size_MHz": 1.18, "highest_NQR_line_MHz": 0.594}, "B40": {"Vzz_1e21_V_per_m2": -0.9, "asymmetry": 0.15, "isotope": "11B", "quadrupole_coupling_size_MHz": 0.882, "highest_NQR_line_MHz": 0.442}, "B41": {"Vzz_1e21_V_per_m2": -0.6, "asymmetry": 0.5, "isotope": "11B", "quadrupole_coupling_size_MHz": 0.585, "highest_NQR_line_MHz": 0.305}, "B42": {"Vzz_1e21_V_per_m2": -0.66, "asymmetry": 0.87, "isotope": "11B", "quadrupole_coupling_size_MHz": 0.652, "highest_NQR_line_MHz": 0.365}, "B43": {"Vzz_1e21_V_per_m2": 0.82, "asymmetry": 0.93, "isotope": "11B", "quadrupole_coupling_size_MHz": 0.804, "highest_NQR_line_MHz": 0.457}, "B44": {"Vzz_1e21_V_per_m2": -1.26, "asymmetry": 0.07, "isotope": "11B", "quadrupole_coupling_size_MHz": 1.24, "highest_NQR_line_MHz": 0.621}, "B45": {"Vzz_1e21_V_per_m2": -0.65, "asymmetry": 0.6, "isotope": "11B", "quadrupole_coupling_size_MHz": 0.636, "highest_NQR_line_MHz": 0.336}, "B46": {"Vzz_1e21_V_per_m2": -0.87, "asymmetry": 0.47, "isotope": "11B", "quadrupole_coupling_size_MHz": 0.857, "highest_NQR_line_MHz": 0.444}, "B47": {"Vzz_1e21_V_per_m2": -0.82, "asymmetry": 0.29, "isotope": "11B", "quadrupole_coupling_size_MHz": 0.805, "highest_NQR_line_MHz": 0.408}, "B48": {"Vzz_1e21_V_per_m2": -1.16, "asymmetry": 0.15, "isotope": "11B", "quadrupole_coupling_size_MHz": 1.14, "highest_NQR_line_MHz": 0.573}, "B49": {"Vzz_1e21_V_per_m2": -0.97, "asymmetry": 0.54, "isotope": "11B", "quadrupole_coupling_size_MHz": 0.948, "highest_NQR_line_MHz": 0.497}, "B50": {"Vzz_1e21_V_per_m2": -0.53, "asymmetry": 0.57, "isotope": "11B", "quadrupole_coupling_size_MHz": 0.516, "highest_NQR_line_MHz": 0.272}, "B51": {"Vzz_1e21_V_per_m2": -1.14, "asymmetry": 0.52, "isotope": "11B", "quadrupole_coupling_size_MHz": 1.12, "highest_NQR_line_MHz": 0.583}, "B52": {"Vzz_1e21_V_per_m2": -0.38, "asymmetry": 0.97, "isotope": "11B", "quadrupole_coupling_size_MHz": 0.368, "highest_NQR_line_MHz": 0.211}, "B53": {"Vzz_1e21_V_per_m2": -0.84, "asymmetry": 0.49, "isotope": "11B", "quadrupole_coupling_size_MHz": 0.828, "highest_NQR_line_MHz": 0.43}, "B54": {"Vzz_1e21_V_per_m2": -0.59, "asymmetry": 0.39, "isotope": "11B", "quadrupole_coupling_size_MHz": 0.575, "highest_NQR_line_MHz": 0.295}, "B55": {"Vzz_1e21_V_per_m2": -0.57, "asymmetry": 0.54, "isotope": "11B", "quadrupole_coupling_size_MHz": 0.558, "highest_NQR_line_MHz": 0.292}, "B56": {"Vzz_1e21_V_per_m2": -1.16, "asymmetry": 0.08, "isotope": "11B", "quadrupole_coupling_size_MHz": 1.14, "highest_NQR_line_MHz": 0.57}}}, "ground_state": {"method": "r²SCAN", "program": "dft", "energy_above_hull_meV_per_atom": 15, "magnetic_order": "none"}, "notes_on_the_results": {"notes": ["By Löwdin's projections, Al1's p orbital along the axis of Vzz holds 0.35 electrons, and the two across it 0.49 each on average; Al3's p orbital along the axis of Vzz holds 0.35 electrons, and the two across it 0.49 each on average; Al4's p orbital along the axis of Vzz holds 0.53 electrons, and the two across it 0.30 each on average. These counts move charge from anions to cations, so they compare only between sites with like neighbours, and to about 0.03 electron. In our tests such counts followed large changes of a gradient, but not always those of about 10%.", "Where the asymmetry is near 1, Vzz's sign and axis say little.", "The remaining notes are on the crystal's structure and ground state.", "The crystal's relaxation moved far from the starting structure.", "In r²SCAN, a gap as narrow as this crystal's is often half the real one, or less."]}, "run_times": {"this_property": ["r²SCAN single point with electric field gradients (62 atoms, 75 k-points): 35 s on 16 vCPUs (AMD EPYC).", "r²SCAN single point (62 atoms, 75 k-points): 58 s on 16 vCPUs (AMD EPYC).", "Together these used 25 vCPU-minutes."]}}